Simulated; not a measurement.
{"formula": "C12H10CoN4O6V2", "space_group": "P-1", "property": "relaxed structure and formation energy", "method": {"name": "r²SCAN+rVV10", "program": "dft", "known_error": "On molecular and organic crystals with hydrogen in our tests, none with a Hubbard U, it put 14 formation energies 0.1 eV per atom below their measured enthalpies, and made volumes 5% too small, on average. Its competing phases and elements may have used any of our builds. Put on one zero, their energies agreed within 0.13 meV per atom in nine of ten, but about one magnetic run in fifty ended in another state."}, "notes": ["The hull is built from a list of measured and predicted phases of these elements, in the same method. Most of those were relaxed by a learned potential and then loosely by DFT, which in a few left the potential's cell as it was.", "In our tests the cohesive energies of 22 transition metals missed by 0.4 eV per atom on average, and a compound carries its elements' errors in proportion.", "The formation energy leaves out zero-point energy, which matters with so much hydrogen.", "An organic compound can lie far above the hull and still keep, since its bonds change only over high barriers.", "The groups are judged by their atoms' distances, and leave out bonds to metals.", "A label such as V1 counts that element's sites, in the structure's order.", "Our list of phases has no other structure of this formula, so none was compared.", "Without a U, the gap in r²SCAN+rVV10 of a compound with moments on an open d shell can be several times too narrow.", "r²SCAN+rVV10 can choose the wrong magnetic order, or give one to a crystal that really has none."], "caution": "Some of these results are doubtful; see the notes after them.", "structure": {"cell": {"a": 7.789, "b": 8.604, "c": 11.494, "alpha": 105.84, "beta": 95.76, "gamma": 101.51}, "sites": [["Co", "2i", 0.117, 0.3316, 0.4095], ["V", "2i", 0.2625, 0.7612, 0.472], ["V", "2i", 0.3471, 0.0278, 0.3123], ["C", "2i", 0.0472, 0.5475, 0.7964], ["C", "2i", 0.1517, 0.3419, 0.9486], ["C", "2i", 0.1854, 0.7951, 0.804], ["C", "2i", 0.2115, 0.2575, 0.0256], ["C", "2i", 0.2235, 0.5123, 0.9764], ["C", "2i", 0.2338, 0.2102, 0.6186], ["C", "2i", 0.2662, 0.7616, 0.9016], ["C", "2i", 0.3424, 0.3386, 0.1275], ["C", "2i", 0.3474, 0.597, 0.0818], ["C", "2i", 0.3525, 0.2441, 0.7224], ["C", "2i", 0.3947, 0.4586, 0.6496], ["C", "2i", 0.409, 0.5092, 0.1556], ["O", "2i", 0.0943, 0.7959, 0.5446], ["O", "2i", 0.2017, 0.147, 0.3152], ["O", "2i", 0.246, 0.5578, 0.4248], ["O", "2i", 0.2545, 0.8361, 0.3418], ["O", "2i", 0.4112, 0.9907, 0.1797], ["O", "2i", 0.4658, 0.8583, 0.5717], ["N", "2i", 0.0494, 0.6613, 0.7392], ["N", "2i", 0.1778, 0.6025, 0.8962], ["N", "2i", 0.2615, 0.3448, 0.5738], ["N", "2i", 0.4545, 0.4032, 0.7426], ["H", "2i", 0.0459, 0.5719, 0.2295], ["H", "2i", 0.0542, 0.2746, 0.8672], ["H", "2i", 0.1584, 0.1247, 0.0047], ["H", "2i", 0.1304, 0.0997, 0.5741], ["H", "2i", 0.2166, 0.9044, 0.7746], ["H", "2i", 0.3753, 0.8359, 0.9725], ["H", "2i", 0.3725, 0.1716, 0.783], ["H", "2i", 0.3908, 0.267, 0.1817], ["H", "2i", 0.3941, 0.7304, 0.1062], ["H", "2i", 0.4521, 0.5776, 0.6389]], "relaxed_in": "r²SCAN+rVV10", "before_relaxation": {"source": "a measured one from the Crystallography Open Database", "space_group": "P-1", "cell": {"a": 7.981, "b": 8.672, "c": 11.828, "alpha": 104.09, "beta": 97.99, "gamma": 102.84}, "sites": [["Co", "2i", 0.1227, 0.3332, 0.4153], ["V", "2i", 0.2616, 0.7599, 0.4761], ["V", "2i", 0.3416, 0.028, 0.3169], ["C", "2i", 0.0448, 0.5516, 0.7934], ["C", "2i", 0.1451, 0.346, 0.9458], ["C", "2i", 0.1726, 0.8001, 0.8045], ["C", "2i", 0.2023, 0.2616, 0.0228], ["C", "2i", 0.2195, 0.514, 0.9719], ["C", "2i", 0.2405, 0.2092, 0.6242], ["C", "2i", 0.255, 0.7659, 0.8998], ["C", "2i", 0.3335, 0.3419, 0.1235], ["C", "2i", 0.3456, 0.5978, 0.0747], ["C", "2i", 0.3555, 0.2428, 0.7268], ["C", "2i", 0.399, 0.4566, 0.6564], ["C", "2i", 0.4045, 0.5104, 0.1492], ["O", "2i", 0.091, 0.781, 0.5356], ["O", "2i", 0.2071, 0.149, 0.3291], ["O", "2i", 0.2537, 0.5623, 0.4316], ["O", "2i", 0.2545, 0.8372, 0.3497], ["O", "2i", 0.3756, 0.9884, 0.1822], ["O", "2i", 0.4543, 0.8648, 0.5827], ["N", "2i", 0.0405, 0.6653, 0.7384], ["N", "2i", 0.1727, 0.6061, 0.8926], ["N", "2i", 0.2679, 0.344, 0.5802], ["N", "2i", 0.4577, 0.4018, 0.7491], ["H", "2i", 0.0312, 0.554, 0.2327], ["H", "2i", 0.0584, 0.2905, 0.8778], ["H", "2i", 0.1517, 0.149, 0.0066], ["H", "2i", 0.1552, 0.11, 0.5883], ["H", "2i", 0.2015, 0.9003, 0.7868], ["H", "2i", 0.3489, 0.8368, 0.9586], ["H", "2i", 0.3645, 0.1723, 0.774], ["H", "2i", 0.3731, 0.2834, 0.1731], ["H", "2i", 0.3906, 0.7115, 0.0937], ["H", "2i", 0.446, 0.5606, 0.6483]]}}, "values": {"formation_energy_eV_per_atom": -0.569, "energy_above_hull_meV_per_atom": 183, "cohesive_energy_eV_per_atom": 5.34, "band_gap_eV": 1.43, "gap_is_direct": false, "least_direct_gap_eV": 1.46, "density_g_per_cm3": 2.17, "volume_Å3_per_atom": 10.23, "magnetic_order": "antiferromagnetic", "kind_of_order_is_decided_in_this_method": true, "net_moment_μB_per_formula_unit": 0.0, "covalent_groups_of_non_metals_per_formula_unit": {"C12H10N4": 1}, "dimensions_of_bonding": 3, "is_polar": false, "nearest_neighbours_Å": {"C–H": 1.07, "C–N": 1.32, "C–C": 1.36, "V–O": 1.62, "Co–O": 1.94}, "neighbours": {"Co": "3 O (1 at 1.94, 1 at 1.96 and 1 at 1.99 Å) and 2 N at 2.06 Å", "V1 and V2": "4 O at 1.62 to 1.80 Å [VO₄ tetrahedron, uneven bonds]", "C1 and C11": "1 H at 1.08 Å and 2 N at 1.32 to 1.36 Å (N–C–N 111°)", "C2, C4, C8 and C9": "1 H at 1.08 Å and 2 C at 1.39 Å (C–C–C 119 to 121°)", "C3, C6, C7 and C10": "1 H at 1.07 to 1.08 Å, 1 C at 1.36 Å and 1 N at 1.37 to 1.39 Å (C–C–N 106 to 110°)", "C5 and C12": "2 C at 1.39 Å and 1 N at 1.42 Å", "O1, O2 and O3": "1 V at 1.66 to 1.67 Å and 1 Co at 1.94 to 1.99 Å (V–O–Co 139 to 150°)", "O4": "2 V at 1.79 and 1.80 Å (136° apart)", "O5": "1 V at 1.62 Å", "O6": "2 V at 1.76 and 1.79 Å (171° apart)", "N1 and N3": "2 C at 1.32 to 1.38 Å (107° apart) and 1 Co at 2.06 Å", "N2 and N4": "3 C at 1.36 to 1.42 Å", "H1, H2, H3, H4, H5, H6, H7, H8, H9 and H10": "1 C at 1.07 to 1.08 Å"}, "shortest_distances_of_other_pairs_Å": {"V–V": 3.32, "Co–V": 3.42, "Co–Co": 3.95}, "lowest_mixture_of_other_formulas": [{"formula": "NH4CH2O2N", "space_group": "Ibam", "share_of_atoms": 0.314, "formation_energy_eV_per_atom": -0.731, "structure_is_from": "the Materials Project"}, {"formula": "C", "share_of_atoms": 0.295}, {"formula": "V3O5(OH)", "space_group": "P2_1/c", "share_of_atoms": 0.191, "formation_energy_eV_per_atom": -2.485, "structure_is_by_analogy": true}, {"formula": "C3H6N6", "space_group": "P2_1/c", "share_of_atoms": 0.095, "formation_energy_eV_per_atom": -0.23}, {"formula": "NH3", "space_group": "P2_13", "share_of_atoms": 0.076, "formation_energy_eV_per_atom": -0.365, "structure_is_from": "the Materials Project"}, {"formula": "Co", "share_of_atoms": 0.029}], "energy_above_that_mixture_meV_per_atom": 183}, "measured": ["Measured at an unlisted temperature: a = 7.981 Å, b = 8.672 Å, c = 11.828 Å, α = 104.09°, β = 97.99° and γ = 102.84° (Li et al., Inorganic chemistry, 2014; COD 4338127). The relaxed volume is 5.5% smaller. In the measured cell, the relaxed fractional coordinates put every atom within 0.29 Å of its measured place."], "notes_on_the_results": {"notes": ["DFT reaches this structure both by itself and after a learned potential has taken the relaxation's first steps. No distortion of lower symmetry was looked for, except any that an order of spins or orbitals brings, so the crystal may be unstable against one.", "Its volume ends 5% smaller than in the measured structure from which it began.", "Through its 3 O and 2 N, Co shares corners with 3 V. Through its 4 O, V1 shares corners with 2 Co and 2 V (V–O–V 136 to 171°). Through its 4 O, V2 shares corners with 1 Co and 2 V (V–O–V 136 to 171°). That count leaves out C.", "The formation energy is relative to ferromagnetic fcc Co (lower in r²SCAN+rVV10 than its usual form), bcc V, graphite, O₂ molecules, N₂ molecules and H₂ molecules.", "The band gap is indirect, from the zone-boundary point k = (0, 0, 0.5) to the zone-boundary point k = (0.5, 0, −0.5). The least direct gap lies at the zone-boundary point k = (0.5, 0, −0.5). Here k is in the reciprocal axes of the conventional cell."]}, "run_times": {"relaxation_and_ground_state": ["The learned potential PET-OMat, first guess at the structure, which DFT may not use (70 atoms): 1.7 min on 4 vCPUs (AMD EPYC).", "r²SCAN+rVV10 single point, 28 runs: from 10 s (70 atoms, 18 k-points, light settings) to 2.6 min (70 atoms, 60 k-points, spin-polarised) on 16 vCPUs (AMD EPYC), summing to 20 min.", "r²SCAN+rVV10 relaxation, 5 runs (70 atoms): from 13 s (18 k-points, 2 steps) to 2.3 min (18 k-points, spin-polarised, 15 steps) on 16 vCPUs (AMD EPYC), summing to 5.2 min.", "r²SCAN+rVV10 single point with band energies, 2 runs (70 atoms, 60 k-points, spin-polarised): 3.6 min (bands at 66 k-points) and 4.0 min (bands at 54 k-points) on 16 vCPUs (AMD EPYC).", "Together these used 8.9 vCPU-hours."]}}